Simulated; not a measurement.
{"material": "amorphous Co₆₉B₁₈Zr₁₃", "nominal_atomic_percent": {"B": 18.0, "Co": 69.0, "Zr": 13.0}, "how_its_cells_were_made": "The learned potential PET-OMat-S 1.0 cooled 4 melts of about 100 atoms (starting temperature 3000 to 3300 K) at 83 to 90 K/ps, with its pressure corrected to DFT's, to 45% of their starting temperature, and then to 300 K in a few ps. VASP, in r²SCAN at one k-point, with collinear spin from a ferromagnetic start, then relaxed each glass's atoms and volume at 0 K. So fast a quench leaves more disorder than a real glass has, and the composition may really crystallise or unmix.", "cell": "Number 3 of 4. One cell's values scatter about the glass's.", "atoms_in_the_cell": {"B": 18, "Co": 68, "Zr": 13}, "structure": {"method": "A learned potential's quench, relaxed in r²SCAN by VASP.", "cubic_cell_side_angstrom": 10.393, "positions_angstrom": {"B": [[2.79, 9.43, 4.94], [6.29, 8.14, 3.41], [6.13, 0.35, 1.06], [3.43, 6.36, 4.57], [8.32, 7.89, 0.19], [9.31, 8.8, 5.96], [4.1, 4.81, 4.24], [3.6, 7.17, 1.72], [2.53, 4.28, 1.2], [2.46, 2.65, 9.21], [0.37, 1.31, 2.43], [5.18, 0.84, 4.24], [3.87, 1.54, 9.24], [9.49, 5.26, 6.4], [6.43, 3.12, 2.75], [9.5, 5.95, 3.33], [9.66, 9.13, 4.23], [6.27, 10.36, 5.33]], "Co": [[2.74, 5.57, 2.75], [0.41, 7.5, 3.04], [2.07, 7.13, 8.46], [8.97, 4.5, 4.53], [9.09, 9.39, 9.41], [2.76, 7.96, 3.54], [7.82, 1.06, 9.85], [6.28, 4.63, 4.09], [9.11, 0.34, 2.99], [1.54, 10.36, 6.2], [10.28, 0.61, 0.52], [1.2, 10.35, 3.74], [5.54, 0.88, 8.46], [9.56, 2.64, 1.48], [0.85, 8.36, 5.23], [6.76, 7.33, 1.48], [3.18, 3.39, 5.91], [2.77, 1.75, 7.46], [3.23, 4.86, 9.61], [7.53, 8.86, 4.98], [0.36, 6.69, 7.07], [3.61, 10.35, 3.02], [9.42, 3.06, 6.5], [9.33, 2.79, 9.38], [3.28, 1.03, 5.11], [1.13, 9.02, 9.64], [4.84, 2.87, 4.21], [10.13, 8.66, 1.08], [5.37, 4.05, 6.24], [1.13, 2.27, 5.71], [7.39, 6.03, 10.06], [9.9, 7.03, 9.41], [4.33, 3.33, 8.29], [7.45, 1.75, 1.78], [7.94, 9.8, 1.1], [4.91, 6.65, 3.21], [3.37, 5.46, 7.02], [6.5, 10.16, 3.08], [5.27, 1.44, 6.27], [3.48, 2.61, 0.56], [4.42, 7.22, 8.23], [4.83, 9.1, 4.64], [2.88, 7.62, 6.06], [7.43, 3.72, 0.15], [9.77, 0.46, 5.42], [5.72, 2.17, 10.36], [5.04, 1.68, 2.24], [1.15, 3.17, 0.23], [0.12, 8.95, 7.54], [3.35, 8.27, 10.22], [5.85, 5.38, 8.38], [7.45, 6.43, 3.61], [4.85, 8.73, 1.84], [9.64, 4.74, 0.15], [2.1, 0.94, 1.62], [9.21, 6.95, 5.07], [10.11, 2.52, 3.92], [4.99, 6.7, 0.08], [8.13, 4.32, 2.35], [8.83, 4.98, 8.36], [2.08, 9.05, 1.54], [2.14, 0.66, 9.81], [5.85, 9.13, 6.94], [9.07, 6.49, 1.48], [7.48, 5.0, 6.21], [0.32, 4.61, 2.41], [4.25, 0.16, 0.37], [8.46, 8.39, 2.85]], "Zr": [[7.06, 3.01, 7.92], [7.56, 2.02, 4.6], [2.37, 2.87, 3.19], [7.9, 0.09, 7.24], [4.98, 4.61, 1.52], [1.18, 5.37, 4.91], [8.01, 7.36, 7.56], [5.55, 6.78, 5.76], [3.47, 9.66, 7.79], [6.15, 8.96, 9.61], [1.41, 6.39, 0.65], [0.3, 1.13, 8.18], [1.02, 4.3, 8.05]]}}, "density": {"method": "The volume that VASP's r²SCAN gave after the learned potential's quench.", "known_error": "Against 31 measured amorphous metals it was 3% high on average, and its root-mean-square error in a change was 9%.", "g_per_cm3": 7.97}}